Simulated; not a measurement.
{"formula": "TlGa5I6", "space_group": "C2/m", "property": "orbital make-up of the electronic states", "method": {"name": "r²SCAN+rVV10, with Löwdin's projections of the states", "program": "our DFT code", "known_error": "In our tests on 61 crystals, our DFT code and VASP agreed within 0.05 eV on a centre and 1 point on a share nine times in ten, but another choice of orbitals often changes a share by 10 to 60% of itself, and typically moves a centre by 0.1 eV, or by 0.3 for an early metal's d and 0.7 for a metal's p."}, "notes": ["Our DFT code projects the states on free atoms' orbitals, made orthogonal by Löwdin's method, and our own script averages over energy, so counts and shares are approximate.", "A shell's centre is the mean energy of the middle 80% of its filled states, over all its element's atoms, and its marks are the means around their 10% and 90% points. Its count includes its share of the bonds, so a formally empty shell has one too.", "Energies are from the valence-band top, and states are counted down to −17 eV. A shell may have gaps between its marks, so its centre is a mean and needn't be a level. Weight in a distant band can pull a mark far out, and the centre too.", "The shares of the highest filled and the lowest empty state are means over any states that are degenerate with them. Those within 0.3 eV can differ, since a flatter band nearby can outweigh that state.", "The rest of the states lies in shells that aren't named, such as most elements' outer s, or in no orbital, as between the atoms.", "These states are calculated without spin–orbit coupling, which would split I 5p and Tl 6p.", "The remaining notes are on the crystal's structure and ground state.", "Without spin–orbit coupling, the gap in r²SCAN+rVV10 of a halide of Tl or Pb is typically about 10% too narrow."], "values": {"filled_shells": {"Tl 6s": {"electrons_per_atom": 2.0, "centre_eV": -4.87, "lower_mark_eV": -6.1, "upper_mark_eV": -1.3}, "Tl 6p": {"electrons_per_atom": 1.0, "centre_eV": null, "lower_mark_eV": null, "upper_mark_eV": -1.3}, "Ga 4s": {"electrons_per_atom": 1.9, "centre_eV": -4.02, "lower_mark_eV": -5.8, "upper_mark_eV": -0.8}, "Ga 4p": {"electrons_per_atom": 1.1, "centre_eV": null, "lower_mark_eV": null, "upper_mark_eV": -1.6}, "I 5p": {"electrons_per_atom": 5.1, "centre_eV": -2.7, "lower_mark_eV": -5.0, "upper_mark_eV": -1.1}}, "shares_within_0.3_eV_of_the_valence_band_top_percent": {"I 5p": 52, "Ga 4s": 38, "Ga 4p": 4, "Tl 6s": 3, "Tl 6p": 1, "the rest": 2}, "shares_within_0.3_eV_of_the_conduction_band_bottom_percent": {"Ga 4p": 65, "Tl 6p": 13, "I 5p": 3, "Ga 4s": 1, "the rest": 18}, "shares_of_the_highest_filled_state_percent": {"I 5p": 55, "Ga 4s": 40, "Tl 6s": 4, "the rest": 1}, "shares_of_the_lowest_empty_state_percent": {"Ga 4p": 67, "Tl 6p": 14, "the rest": 19}}, "structure": {"cell": {"a": 8.085, "b": 13.905, "c": 8.051, "beta": 109.32}, "sites": [["Tl", "2a", 0, 0, 0], ["Ga", "2d", 0, 0.5, 0.5], ["Ga", "4g", 0, 0.3329, 0], ["Ga", "4h", 0, 0.1636, 0.5], ["I", "4i", 0.2653, 0, 0.7502], ["I", "8j", 0.2394, 0.327, 0.74]], "relaxed_in": "r²SCAN+rVV10", "starting_structure": "a calculated one from the Alexandria database"}, "ground_state": {"method": "r²SCAN+rVV10", "program": "our DFT code", "energy_above_hull_meV_per_atom": 117, "magnetic_order": "none"}, "notes_on_the_results": {"notes": ["Part of Tl 6p lies far down, among the s bands, which pull its lower mark down to −12.9 eV, and can pull its centre too, which comes out at −4.43 eV, so neither is given as a value.", "Part of Ga 4p lies far down, among the s bands, which pull its lower mark down to −12.9 eV, and can pull its centre too, which comes out at −4.20 eV, so neither is given as a value."]}, "run_times": {"this_property": ["Our DFT code, r²SCAN+rVV10 single point with density of states (12 atoms, 4×4×4 k-mesh, 648-point k-mesh for the density of states): 77 s on 16 vCPUs (Intel Xeon)."]}}